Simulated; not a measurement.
{"subject": "a clean grain boundary", "material": "Rh (fcc)", "boundary": "Σ37 (750)[001] symmetric tilt boundary", "method": "Plane-wave PAW DFT in our DFT code, at 0 K, without vibrations or spin–orbit coupling. The cell is a periodic bicrystal of 118 atoms, with two equivalent boundaries about 13 Å apart. r²SCAN relaxed its atoms (to 0.01 eV/Å, from a shaken start in place of the program's test for saddles) and its third vector, with the other two held at r²SCAN's bulk lattice. The boundary's energy is the bicrystal's excess over the perfect crystal, on the same k-points in the plane. The work of separation is the energy to part one boundary into two faces in the same repeat, so it has no plastic work and no larger reconstruction. The faces are as the cut leaves them, and may keep part of the boundary. r²SCAN relaxed the faces on a coarser mesh, and their energy is on the bicrystal's. The values in PBEsol and RPBE are single points on r²SCAN's structures, scaled evenly to each method's own bulk volume. The bicrystal's mesh has 56 k-points, a Gaussian smearing of 0.15 eV is extrapolated to none, and the smooth cutoff's middle is 450 eV in r²SCAN, 450 eV in PBEsol and 450 eV in RPBE. The search for lower electronic states was on for these energies.", "search": "Potentials only proposed the structures. 3,083 trials, many with annealing, varied the grains' slide and the boundary's number of atoms, in repeats of up to 2 coincidence cells. Most ran on the learned potential NEP89, and the learned potential PET-MAD ranked the best. The first two searches, which were independent, ended on the same energy. r²SCAN relaxed 8 candidates, and this is the lowest that ended soundly, or the simplest within 0.003 J/m² plus 0.7% of it. The cut is the weakest that the potential found among 97 flat and wavy ones, with the two weakest compared in r²SCAN.", "lab_check": "This sort missed its lab check, of clean boundaries in metals. The median of three of our higher-energy boundaries stood for a polycrystal. The energies were measured hot, and ours are at 0 K. Works of separation are unchecked.", "our_tests": "These are of samples from all our crystals. Of 62 boundaries searched again, about three times as long and from other seeds, 4 fell by 3 to 5% in energy and no other by over 1%. In 30, grains 1.7 times as thick changed the energy by 1.3% on average (at most 6.5%), and the excess volume by 0.03 Å (10% of its mean). Relaxing 13 again, with no symmetry and the program's own tolerances and test for saddles, left 12 within 0.5%, while one grain of the other transformed. On six, VASP's r²SCAN was within 3% of our DFT code's in the work of separation, and in the energy within 4%, or 0.003 J/m² for a twin of 0.02.", "geometry": {"relation": "The upper grain is the lower one turned by 180° about the boundary's normal.", "disorientation_deg": 18.9, "lower_grain's_directions": {"x": "[001]", "y": "[5-70]"}, "r²SCAN_lattice_constants_A": [3.801, 3.801, 3.801], "in_series": ["symmetric tilt about [001], at 71.1° (the tilt angle, which is 0° on (100))"]}, "boundary_energy_J_m2": {"r²SCAN": 1.502, "PBEsol": 1.638, "RPBE": 1.344}, "work_of_separation_J_m2": {"r²SCAN": 3.96, "PBEsol": 4.36, "RPBE": 3.14}, "agreement": "The methods agree on the sign of the boundary's energy, and span 20% of r²SCAN's value. The methods agree on the sign of the work of separation, and span 31% of r²SCAN's value.", "r²SCAN_plain_faces": {"about": "r²SCAN relaxed the perfect crystal's slab, 14 Å thick or more and in its smallest repeat, at the flat cut on this plane that the potential found weakest. Where the grains' planes differ, it's the mean of their two slabs. The work to those faces is the work of that cleaving less the boundary's energy.", "work_of_cleaving_the_perfect_crystal_J_m2": 5.45, "work_of_separation_to_those_faces_J_m2": 3.95}, "r²SCAN_form": {"about": "A bond joins atoms within 3.24 Å. An atom is disturbed if its nearest shells, of twelve or more atoms, lie, as a root mean square, over a tenth of the shortest bond from their places in either grain. A hole's radius is the distance from its middle to the nearest nucleus. Counts are for one boundary.", "excess_volume_A3_per_A2": 0.3, "repeat_in_coincidence_cells": 1, "repeat's_area_A2": 62.1, "the_boundary's_plane_is": "a glide plane", "disturbed_atoms_per_nm2": 25.8, "net_bonds_missing_per_nm2": 9.7, "bonds_cut_in_separation_per_nm2": 51.5, "shortest_distances_A": {"bicrystal": {"Rh–Rh": 2.39}, "bulk": {"Rh–Rh": 2.69}}, "roomiest_hole's_radius_A": {"bicrystal": 2.13, "bulk": 1.9}}, "r²SCAN_sites": {"about": "The 12 most disturbed of the boundary's unlike sites, and then the bulk's.", "columns": ["element", "height_over_the_boundary_A", "in_each_repeat", "bonds", "shortest_bond_A", "mean_bond_A", "voronoi_volume_A3", "bader_charge_e"], "rows": [["Rh", 0.54, 2, 10, 2.39, 2.61, 13.5, -0.02], ["Rh", 1.85, 2, 10, 2.39, 2.61, 13.8, -0.01], ["Rh", 0.63, 2, 13, 2.77, 2.89, 16.9, 0.0], ["Rh", 0.69, 2, 11, 2.58, 2.64, 13.9, 0.0], ["Rh", 1.25, 2, 11, 2.6, 2.74, 15.4, 0.0], ["Rh", 2.62, 2, 11, 2.58, 2.72, 15.1, -0.01], ["Rh", 0.63, 2, 12, 2.67, 2.71, 14.1, -0.01], ["Rh", 0.76, 2, 12, 2.61, 2.74, 14.6, 0.01], ["Rh", 2.06, 2, 12, 2.6, 2.75, 14.7, -0.01], ["Rh", 1.89, 2, 12, 2.58, 2.68, 13.5, 0.0], ["Rh", 2.06, 2, 12, 2.62, 2.69, 13.7, 0.0], ["Rh", 3.68, 2, 12, 2.65, 2.73, 14.2, 0.0], ["Rh", "bulk", null, 12, 2.69, 2.69, 13.7, 0.0]]}, "r²SCAN_other_forms": [{"repeat_in_coincidence_cells": 2, "boundary_energy_J_m2": 1.531, "excess_volume_A3_per_A2": 0.31}, {"repeat_in_coincidence_cells": 2, "boundary_energy_J_m2": 1.532, "excess_volume_A3_per_A2": 0.31}], "r²SCAN_structure": {"about": "The relaxed bicrystal, in Cartesian Å. One boundary lies at z = 13.33, and the other at about 0.", "cell": [[3.801, 0.0, 0.0], [0.0, 16.347, 0.0], [0.0, 0.0, 26.658]], "atoms": ["Rh 0.00 6.49 0.54", "Rh 0.00 9.16 0.63", "Rh 0.00 11.98 0.63", "Rh 1.90 15.95 0.69", "Rh 1.90 2.31 0.76", "Rh 1.90 4.87 1.25", "Rh 0.00 14.47 1.85", "Rh 1.90 7.62 1.89", "Rh 0.00 0.79 2.06", "Rh 1.90 10.37 2.06", "Rh 0.00 3.39 2.38", "Rh 1.90 12.91 2.62", "Rh 0.00 6.02 2.99", "Rh 1.90 15.57 3.26", "Rh 0.00 8.76 3.30", "Rh 1.90 1.89 3.57", "Rh 0.00 11.38 3.68", "Rh 1.90 4.51 4.00", "Rh 0.00 13.99 4.35", "Rh 1.90 7.18 4.47", "Rh 0.00 0.33 4.72", "Rh 1.90 9.85 4.82", "Rh 0.00 2.98 5.09", "Rh 1.90 12.47 5.34", "Rh 0.00 5.62 5.59", "Rh 1.90 15.12 5.86", "Rh 0.00 8.29 5.96", "Rh 1.90 1.44 6.23", "Rh 0.00 10.94 6.36", "Rh 1.90 4.09 6.66", "Rh 0.00 13.58 6.97", "Rh 1.90 6.73 7.10", "Rh 0.00 16.23 7.37", "Rh 1.90 9.40 7.47", "Rh 0.00 2.55 7.74", "Rh 1.90 12.05 7.99", "Rh 0.00 5.19 8.24", "Rh 1.90 14.67 8.51", "Rh 0.00 7.84 8.61", "Rh 1.90 1.00 8.86", "Rh 0.00 10.53 8.98", "Rh 1.90 3.67 9.33", "Rh 0.00 13.14 9.64", "Rh 1.90 6.28 9.76", "Rh 0.00 15.76 10.03", "Rh 1.90 8.96 10.07", "Rh 0.00 2.15 10.34", "Rh 1.90 11.61 10.70", "Rh 0.00 4.78 10.95", "Rh 1.90 14.15 11.26", "Rh 0.00 7.38 11.27", "Rh 1.90 0.56 11.44", "Rh 0.00 10.05 11.48", "Rh 1.90 3.31 12.08", "Rh 1.90 5.86 12.57", "Rh 1.90 8.57 12.64", "Rh 0.00 12.54 12.70", "Rh 0.00 15.37 12.70", "Rh 0.00 1.69 12.79", "Rh 0.00 9.86 13.87", "Rh 0.00 7.19 13.96", "Rh 0.00 4.37 13.96", "Rh 1.90 0.39 14.02", "Rh 1.90 14.04 14.09", "Rh 1.90 11.48 14.58", "Rh 0.00 1.88 15.18", "Rh 1.90 8.73 15.22", "Rh 0.00 15.56 15.39", "Rh 1.90 5.98 15.39", "Rh 0.00 12.95 15.71", "Rh 1.90 3.44 15.95", "Rh 0.00 10.33 16.32", "Rh 1.90 0.78 16.59", "Rh 0.00 7.58 16.63", "Rh 1.90 14.46 16.89", "Rh 0.00 4.96 17.01", "Rh 1.90 11.84 17.33", "Rh 0.00 2.36 17.68", "Rh 1.90 9.17 17.80", "Rh 0.00 16.02 18.05", "Rh 1.90 6.49 18.15", "Rh 0.00 13.37 18.41", "Rh 1.90 3.87 18.67", "Rh 0.00 10.73 18.92", "Rh 1.90 1.23 19.19", "Rh 0.00 8.05 19.29", "Rh 1.90 14.91 19.56", "Rh 0.00 5.40 19.69", "Rh 1.90 12.26 19.99", "Rh 0.00 2.77 20.30", "Rh 1.90 9.61 20.43", "Rh 0.00 0.12 20.70", "Rh 1.90 6.94 20.80", "Rh 0.00 13.79 21.07", "Rh 1.90 4.30 21.32", "Rh 0.00 11.15 21.57", "Rh 1.90 1.68 21.83", "Rh 0.00 8.51 21.94", "Rh 1.90 15.35 22.19", "Rh 0.00 5.82 22.31", "Rh 1.90 12.68 22.66", "Rh 0.00 3.21 22.97", "Rh 1.90 10.06 23.09", "Rh 0.00 0.59 23.36", "Rh 1.90 7.39 23.39", "Rh 0.00 14.19 23.67", "Rh 1.90 4.73 24.03", "Rh 0.00 11.57 24.28", "Rh 1.90 2.19 24.59", "Rh 0.00 8.96 24.60", "Rh 1.90 15.79 24.77", "Rh 0.00 6.30 24.81", "Rh 1.90 13.04 25.41", "Rh 1.90 10.48 25.90", "Rh 1.90 7.78 25.97", "Rh 0.00 3.81 26.03", "Rh 0.00 0.98 26.03", "Rh 0.00 14.66 26.12"]}, "notes_on_the_results": {"doubts": ["In r²SCAN the cleaved cell is spin-polarised."]}, "run_times": ["search for the boundary's low forms, on the learned potential NEP89 (in LAMMPS) and the learned potential PET-MAD, 2 runs: 1,247 to 1,493 s each on 16 vCPUs (AMD EPYC, Intel Xeon).", "r²SCAN relaxation of the bulk, in our DFT code (1 atoms): 15 s on 16 vCPUs (AMD EPYC).", "r²SCAN relaxation of one form of the boundary, with single points of it and of the perfect crystal, in our DFT code, 5 runs (236 to 244 atoms): 769 to 1,103 s each on 32 vCPUs (AMD EPYC).", "r²SCAN relaxation of one form of the boundary, with single points of it and of the perfect crystal, in our DFT code, 3 runs (118 to 122 atoms): 452 to 575 s each on 16 vCPUs (AMD EPYC).", "r²SCAN single points of the bicrystal and the perfect crystal, in our DFT code, 2 runs (118 to 238 atoms): 1,055 to 3,536 s each on 32 vCPUs (AMD EPYC).", "search for the weakest cut, on the learned potential PET-MAD (118 atoms): 89 s on 16 vCPUs (AMD EPYC).", "r²SCAN relaxation and single point of the cleaved cell, in our DFT code, 2 runs (118 atoms): 9,083 to 12,610 s each on 32 vCPUs (Intel Xeon).", "PBEsol relaxation of the bulk, in our DFT code (1 atoms): 12 s on 16 vCPUs (AMD EPYC).", "PBEsol single points of the bicrystal and the perfect crystal, in our DFT code (118 atoms): 429 s on 16 vCPUs (AMD EPYC).", "PBEsol single point of the cleaved cell, in our DFT code (118 atoms): 522 s on 32 vCPUs (Intel Xeon).", "RPBE relaxation of the bulk, in our DFT code (1 atoms): 13 s on 16 vCPUs (AMD EPYC).", "RPBE single points of the bicrystal and the perfect crystal, in our DFT code (118 atoms): 706 s on 16 vCPUs (AMD EPYC).", "RPBE single point of the cleaved cell, in our DFT code (118 atoms): 936 s on 32 vCPUs (Intel Xeon).", "r²SCAN single points of the bicrystal and the perfect crystal, in our DFT code, in which at least one calculation stopped for want of memory: 1,865 s on 32 vCPUs (AMD EPYC).", "r²SCAN single points of the bicrystal and the perfect crystal, in our DFT code (238 atoms): 178 s on one H100.", "search for the perfect crystal's weakest flat cut, on the learned potential PET-MAD (64 atoms): 34 s on 8 vCPUs (AMD EPYC).", "r²SCAN relaxation and single point of the cleaved cell, in our DFT code (64 atoms): 11,316 s on 16 vCPUs (Intel Xeon)."]}